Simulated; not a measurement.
{"step": "CH2NH2* → CHNH2* + H*", "face": "C54-TiSi₂(131)", "about": "Part of a network of reactions for the thermal atomic layer deposition of TiSi2 on itself. The slab was cut from the crystal at rev-vdW-DF2's lattice (a = 4.805, b = 8.267, c = 8.541 Å), and is 7.5 Å thick, with its lowest 50% of atoms held and Si and Ti outermost. In rev-vdW-DF2 its surface energy is 10% above that of the lowest face that was tried, (111), at chemical potentials midway between those of the film's equilibria with its two neighbouring solids. In rev-vdW-DF2's tests of this slab with Cl, CO and an adatom, a finer k-mesh than the energies' moved an energy of adsorption by up to 0.01 eV (0.8%), a wider cell (where the site was the same) by 0.008 eV (0.5%), and more held layers by 0.01 eV (0.7%), where the percentages are of those energies' mean size. By rev-vdW-DF2's static energies this ending would take up more Si even at the film's Si-poor limit, so a lone fragment here binds to a face that would probably be partly covered. The film is taken to be this form of the crystal, though it may grow in another, or be amorphous.", "method": "Plane-wave PAW DFT in our DFT code. rev-vdW-DF2 made the structures and vibrations, from starts that learned potentials proposed, and r²SCAN+rVV10, optB88-vdW and RPBE are single points on those structures. optB88-vdW is close kin to rev-vdW-DF2, so their agreement shows little, and RPBE has no dispersion, so it binds large fragments too weakly. A star marks what is adsorbed. Each fragment is alone in its cell on a clean face, where a film that grows is crowded and rough. Energies are electronic, with no zero-point energy unless they say so. The slab is Ti24Si48, with its lowest 36 atoms held, in a cell of 1.11 nm² by 22.5 Å, with a dipole correction. Its k-mesh is 2×2 shifted for structures and 3×3 shifted for energies, which are extrapolated from a Gaussian smearing of 0.2 eV. Each energy had a search for lower electronic states. rev-vdW-DF2's also tested for a magnet, and the other methods have spin only where it found one. Wavenumbers are with the slab held still, so by the reduced mass the stretch of a bond to one of its atoms is too low, by up to about half where that atom is much the lighter. Reactants and products are each at their lowest found, and apart, from runs that aren't among those timed here. Atoms count as bonded within 1.22 times the sum of their covalent radii plus 0.1 Å, and hollows of different stacking aren't told apart.", "search": "The learned potential PET-MAD began 18 scans and 40 guesses with the bonds half made, and refined the lowest, which it also tried at 24 other places. Another learned potential climbed from 32 copies of the lowest tops. DFT tried 2 of the lowest paths, and a lower one may exist. Moves between sites and conformers are taken to be faster than the step. One calculator jumped between all these structures, which is the likely cause of any warning on its trajectory's energy.", "known_errors": ["Against 15 barriers of small molecules on Ru, Rh, Ir and NiAl, derived from measurements (three are those of functionals that match molecular beams, one of them RPBE), the mean absolute error was 0.41 eV (46% of the mean size) in rev-vdW-DF2, 0.50 (55%) in r²SCAN+rVV10, 0.35 (39%) in optB88-vdW and 0.16 (18%) in RPBE. On average rev-vdW-DF2 put the 7 from the gas 0.56 eV (77%) too low, the 5 splittings on the surface 0.29 eV (31%) too low and the 3 recombinations 0.28 eV (22%) too high. In rev-vdW-DF2, 29 differences between them of over 0.2 eV (0.87 on average) were 58% off, and 86% had the right sign. So rev-vdW-DF2 missed our pass mark (0.2 eV and 25%, with differences under 50% off and 85% right in sign). RPBE met it. Trends between faces are barely tested. No measured case had a halogen, a precursor or a large ligand, or was on Mo or a silicide.", "A random 162 steps were searched again on PET-MAD alone, about three times as hard and from another seed. In rev-vdW-DF2 its top was over 0.1 eV lower (about 14% of a typical barrier) in 24, and that much higher in 11. Only 10 of the lower ones were converged saddles that lead to the products, and those were at most 0.5 eV lower.", "As a test of the program alone, VASP made r²SCAN+rVV10 single points on the same structures for 1099 steps of smaller fragments without spin. Its barriers differed from our DFT code's by a mean 0.004 eV (0.6% of their mean size), and by at most 0.03."], "outcome": "The top is a saddle that was converged on DFT's forces, with a negative curvature along its mode. DFT relaxations from its two sides gave the structures before and after it. Those could stop at 0.05 eV/Å, so either may be a shelf and no true minimum.", "top_above_the_reactants_eV": {"rev-vdW-DF2": 0.85, "r²SCAN+rVV10": 0.91, "optB88-vdW": 0.93, "RPBE": 1.03, "range": "0.18 eV, 19% of their mean size (0.08 eV without RPBE)"}, "reaction_energy_eV": {"rev-vdW-DF2": 0.1, "r²SCAN+rVV10": 0.14, "optB88-vdW": 0.16, "RPBE": 0.33, "range": "0.23 eV, 126% of their mean size (0.06 eV without RPBE)", "signs": "agree"}, "rates": {"about": "By transition-state theory, at kT/h over the highest in free energy of the top and the two sides, with no tunnelling, diffusion or count of equivalent paths. Where two fragments meet, a constant is per site, and is to be multiplied by both coverages. The adsorbate's atoms vibrate harmonically on a rigid slab, with imaginary modes and those under 50 cm⁻¹ raised to that, which understates the entropy of what is loosely bound.", "°C": [200, 300, 400], "forward": {"rev-vdW-DF2_zero_point_change_to_the_top_eV": -0.18, "rev-vdW-DF2_prefactor_over_the_top_at_300_°C_per_s": "3.8e+12", "log10_rate_constant_per_s": {"rev-vdW-DF2": [5.4, 6.7, 7.6], "r²SCAN+rVV10": [4.7, 6.1, 7.1], "optB88-vdW": [4.5, 6.0, 7.0], "RPBE": [3.5, 5.1, 6.3], "range": [1.9, 1.6, 1.3], "range_without_RPBE": [0.9, 0.7, 0.6]}}, "backward": {"rev-vdW-DF2_zero_point_change_to_the_top_eV": -0.01, "rev-vdW-DF2_prefactor_over_the_top_at_300_°C_per_s": "8.3e+12", "log10_rate_constant_per_s": {"rev-vdW-DF2": [5.0, 6.4, 7.4], "r²SCAN+rVV10": [4.7, 6.2, 7.2], "optB88-vdW": [4.7, 6.2, 7.2], "RPBE": [5.6, 6.9, 7.8], "range": [0.9, 0.7, 0.6], "range_without_RPBE": [0.3, 0.2, 0.2]}}}, "in_rev-vdW-DF2": {"apart": {"CH2NH2*": "C to 1 Si; N to 1 Ti", "CHNH2*": "C to 1 Si and 2 Ti; N to 1 Ti", "H*": "H to 2 Ti"}, "along_the_path": {"before": {"eV_against_the_top_on_the_structures_mesh": -0.75, "parting_C1–H2_Å": 1.13, "bonded": "C to 1 Si and 1 Ti; H to 1 Ti; N to 1 Ti"}, "top": {"eV_against_the_top_on_the_structures_mesh": 0.0, "parting_C1–H2_Å": 1.68, "bonded": "C to 1 Si and 1 Ti; H to 1 Ti; N to 1 Ti"}, "after": {"eV_against_the_top_on_the_structures_mesh": -0.58, "parting_C1–H2_Å": 2.76, "bonded": "C to 1 Si and 2 Ti; H to 1 Si and 1 Ti; N to 1 Ti"}}, "at_the_top": {"bonds_to_the_slab_Å": {"C1–Si(s)": [1.92], "C1–Ti(s)": [2.28], "H2–Ti(s)": [1.81], "N4–Ti(s)": [2.2]}, "own_bonds_Å": {"C1–H3": 1.1, "C1–N4": 1.5, "N4–H5": 1.03, "N4–H6": 1.03}, "bader_charge_e": -1.11, "bader_charges_e": {"C1": -0.62, "H2": -0.18, "H3": 0.03, "N4": -1.06, "H5": 0.36, "H6": 0.36}, "work_function_eV": {"clean": 4.38, "with_it": 3.73}, "d_band_centre_of_the_bonded_atoms_when_clean_eV": 1.09, "largest_move_of_a_slab_atom_Å": 0.18, "wavenumbers_cm-1": "1055i 156 207 343 366 527 536 673 885 908 990 1130 1224 1546 1557 2948 3289 3366", "structure_Å": "C1 0.00 0.00 1.30; H2 -1.13 -1.22 1.05; H3 0.52 -0.56 2.09; N4 -0.94 1.02 1.86; H5 -1.73 0.56 2.35; H6 -0.47 1.63 2.54; Ti(s) -0.55 -1.05 -0.65; Si(s) 1.09 0.82 -0.05; Ti(s) -1.55 1.99 -0.02"}}, "run_times": ["a search for a fragment's poses with the learned potential PET-MAD (78 atoms): 140 s on 16 vCPUs (Intel Xeon).", "a search for a step's saddles with the learned potential PET-MAD (78 atoms): 481 s on 16 vCPUs (AMD EPYC).", "rev-vdW-DF2 search for a saddle and its ends in our DFT code, with the learned potential PET-MAD choosing the steps (78 atoms): 372 s on 16 vCPUs (AMD EPYC).", "rev-vdW-DF2 relaxation of a slab in our DFT code (72 atoms): 31 s on 16 vCPUs (AMD EPYC).", "rev-vdW-DF2 single point on a slab in our DFT code, with a search for lower electronic states, 3 runs (72 to 78 atoms): 17 to 399 s each on 16 vCPUs (AMD EPYC, Intel Xeon).", "r²SCAN+rVV10 single point on a slab in our DFT code, with a search for lower electronic states, 2 runs (72 to 78 atoms): 97 to 234 s each on 16 vCPUs (AMD EPYC, Intel Xeon).", "optB88-vdW single point on a slab in our DFT code, with a search for lower electronic states, 2 runs (72 to 78 atoms): 41 to 53 s each on 16 vCPUs (AMD EPYC).", "RPBE single point on a slab in our DFT code, with a search for lower electronic states, 2 runs (72 to 78 atoms): 38 to 40 s each on 16 vCPUs (AMD EPYC, Intel Xeon).", "searches for saddles and their ends with a learned potential, and not DFT (78 atoms): 18 s on one shared H100.", "rev-vdW-DF2 force constants of an adsorbate by finite differences in our DFT code (78 atoms): 355 s on 16 vCPUs (AMD EPYC)."]}